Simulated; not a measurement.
{"formula": "La4AgC", "space_group": "C2/c", "property": "Bader charges", "method": {"name": "r²SCAN, with Bader's analysis of the density", "program": "our DFT code", "known_error": "In our tests on over 100 crystals, our DFT code's and VASP's mean charges of an element differed by 0.01 e in the median, and by about 0.3 e at most, in perchlorates, where our DFT code's match a calculation with all the electrons."}, "notes": ["Sites are numbered by element in the order of the structure's list, and are given only where an element's atoms differ by 0.05 e or more.", "A Bader charge is not an oxidation state: in a salt it's usually smaller, and in an alloy it also counts how the atoms share the space.", "Our own script averages the atoms' charges, and gives any maximum of the density on a bond between two like atoms of a non-metal or metalloid to those atoms.", "Electrons between the atoms, as in an electride, count as an atom's unless the density has a maximum there."], "structure": {"cell": {"a": 8.55, "b": 14.883, "c": 6.513, "beta": 119.66}, "sites": [["La", "8f", 0.1291, 0.2002, 0.128], ["La", "8f", 0.2236, 0.0472, 0.6823], ["Ag", "4e", 0, 0.6174, 0.25], ["C", "4e", 0, 0.0734, 0.25]], "relaxed_in": "r²SCAN", "starting_structure": "a calculated one from the Alexandria database"}, "values": {"mean_charges_e": {"La": 0.89, "Ag": -1.58, "C": -1.97}, "charges_of_unlike_sites_e": {"La1": 0.7, "La2": 1.08}, "mean_basin_volumes_Å3": {"La": 31.0, "Ag": 38.0, "C": 18.2}}, "ground_state": {"method": "r²SCAN", "program": "our DFT code", "energy_above_hull_meV_per_atom": 80, "magnetic_order": "none"}, "run_times": {"this_property": ["Our DFT code, r²SCAN single point with Bader charges (12 atoms, 288 k-points): 29 s on 16 vCPUs (Intel Xeon)."]}}